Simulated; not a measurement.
{"formula": "BaZnF4", "space_group": "Cmc2_1", "property": "point defect", "of": {"defect": "interstitial Zn"}, "method": {"name": "r²SCAN supercell at one k-point, searched from several starting structures in PBEsol, relaxed in VASP, given its energies by single points in our DFT code, corrected for its size, and set against HSE06's band edges", "program": "VASP 6.6.1 for the supercells' structures, with our DFT code for their energies, our DFT code for the band edges and the permittivity, and pydefect 0.10.1 for the correction", "known_error": "This sort of defect wasn't checked systematically, but donors' levels deeper than 0.1 eV were 0.4 eV from measured ones on average, and anion vacancies' 0.6 eV; formation energies were 0.5 eV off for Schottky and Frenkel pairs, nearly all in halides, and a like calculation of neutral oxygen vacancies was 0.8 eV off. All those tests but the oxygen vacancies' had VASP's energies for the supercells, and not our DFT code's. The cells weren't relaxed again in our DFT code, which would usually change the energies only slightly."}, "notes": ["Charges from +2 to 0 were calculated, in a supercell of 48 atoms whose images lie 9.5 Å apart. There, at one mean-value k-point, away from Γ, VASP relaxed seven defect structures with PBEsol, and then, with r²SCAN, the best at each charge that the defect held. A relaxation stops, often at its first step in the second functional, once it is predicted to gain under 4 meV more in the first or 8 meV in the second, and that gain is counted. One that runs out of steps may have up to 50 meV left. The size correction (after Kumagai and Oba) uses a static permittivity of 9.7 to 16.3 by axis.", "Only its likeliest places were calculated, so a lower one may have been missed. Only the nearest neighbours are listed, so longer bonds may be left out. HSE06 often makes so wide a gap too narrow, by a few tenths of an eV or, in the widest, by over 2 eV, so levels may lie further from one edge or both than is given, and one just inside the true gap may be missed. The edges' error also passes into the formation energies of charged states, and of those with a shallow or localised carrier.", "The remaining notes are on the crystal's structure and ground state.", "The gap of a halide in r²SCAN is typically 25 to 35% too narrow, by our tests."], "caution": "Some of these results are doubtful; see the notes after them.", "values": {"host_band_gap_eV": 7.14, "stable_charges": [2, 0], "further_charges_may_be_stable": true, "transition_levels": [{"charges": "+2/0", "above_valence_band_eV": 5.23, "below_conduction_band_eV": 1.9}], "formation_energy_with_fermi_level_at_valence_band_top_eV": {"+2": -7.61, "+1": -1.71, "0": 2.85}, "formation_energy_with_fermi_level_in_mid_gap_eV": -0.48, "growth_for_these_energies": {"favours_the_defect": "most", "chemical_potentials_from_elements_at_0_K_eV": {"Zn": 0.0}, "in_equilibrium_with": ["elemental Zn"]}, "opposite_growth": {"chemical_potentials_from_elements_at_0_K_eV": {"Zn": -5.73}, "in_equilibrium_with": ["F₂ gas at 1000 K and 1 bar", "solid BaF₂ from the Materials Project", "solid Ba₆Zn₇F₂₆ from the Materials Project"], "adds_to_formation_energy_eV": 5.73}}, "structure": {"cell": {"a": 4.212, "b": 14.497, "c": 5.823}, "sites": [["Ba", "4a", 0, 0.1463, 0], ["Zn", "4a", 0, 0.4122, 0.0375], ["F", "4a", 0, 0.0777, 0.5483], ["F", "4a", 0, 0.3012, 0.2394], ["F", "4a", 0, 0.3312, 0.767], ["F", "4a", 0, 0.4718, 0.3615]], "relaxed_in": "r²SCAN", "starting_structure": "a measured one from the Crystallography Open Database"}, "ground_state": {"method": "r²SCAN", "program": "our DFT code", "energy_above_hull_meV_per_atom": 2, "magnetic_order": "none"}, "notes_on_the_results": {"notes": ["Aligned by the mean electrostatic potential, HSE06's valence-band top lies 1.31 eV below r²SCAN's, and its conduction-band bottom 0.45 eV above r²SCAN's, whose gap is 5.37 eV with the supercell's settings. Unless it is said below, a deep level stays put while those edges move, so its depth changes by that edge's shift.", "The formation energies and levels are from single points in our DFT code with r²SCAN, at the same k-point, on the structures that VASP relaxed: the perfect cell's and the defect's at charges of +2, +1 and 0. The elements' energies are our DFT code's too, as the chemical potentials are. The structures, the spins and the orbitals that decide which states count are VASP's. So are r²SCAN's own gap and band edges above.", "The level (+2/0) takes more than one electron at once (negative U), and there the charge +1 lies 0.67 eV higher.", "At a charge of +2, it has 6 F at 1.94 to 2.32 Å. At a charge of 0, it has 4 F at 2.02 to 2.39 Å and 1 Zn at 2.36 Å, and one F atom has moved 1.3 Å away from it.", "These energies put the crystal 2 meV per atom above its competing phases of other formulas, which is within the functional's error, so it is taken as level with them, which narrows the chemical potentials' range or fixes them.", "No run was made at a negative charge, since the search stops where PBEsol shows no level of the defect's own for more electrons, so such a state isn't ruled out.", "F₂ is taken as no richer than at 1000 K and 1 bar, and all else is at 0 K. With the Fermi level less than 3.81 eV above the valence-band top its energy is below zero, so it would form until it had pushed the Fermi level back."]}, "run_times": {"this_property": ["Our DFT code, r²SCAN single point (12 atoms, 48 k-points): 11 s on 4 vCPUs (AMD EPYC).", "Our DFT code, HSE06 single point with band energies (12 atoms, 36 k-points, bands at 3 k-points): 51 s on 16 vCPUs (AMD EPYC).", "Our DFT code, r²SCAN single point with band energies (12 atoms, 135 k-points, bands at 4 k-points): 13 s on 4 vCPUs (AMD EPYC).", "Our DFT code, r²SCAN DFPT Γ-point phonons, permittivity and Born charges with their ground state (12 atoms, 48 k-points, further k-points of its own for the field's response): 24 s on 16 vCPUs (AMD EPYC).", "pydefect, finite-size charge corrections, 7 runs: 2 to 3 s each on 4 vCPUs (AMD EPYC), summing to 16 s.", "Our DFT code, r²SCAN single point, 4 runs (1 k-point): from 13 s (49 atoms) to 33 s (49 atoms, spin-polarised, charged cell) on 4 vCPUs (Intel Xeon), summing to 96 s.", "Its runs, timed or not, include those on the perfect crystal, and any on an element, but not those behind its hull of competing phases."]}}